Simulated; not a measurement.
{"conductor": "Mo (bcc)", "boundary": "Σ5 (210)[001] symmetric tilt boundary", "disorientation_deg": 36.9, "guest": "Mg", "series": ["The resistance that guests add to the Σ5 (210)[001] symmetric tilt boundary of Mo (bcc)", "The resistance that Mg adds to conductors' grain boundaries"], "method": "Landauer transmission at zero bias between two semi-infinite perfect crystals, from plane-wave PAW DFT in our DFT code, in r²SCAN, PBEsol and LAK (the meta-GGA of Lebeda, Aschebrock and Kümmel), all on one structure. The junction's potential comes from a slab of 277 atoms, with about 15 Å or more of each crystal, k-points that span 38 Å or more, a Gaussian smearing of 0.1 eV and no search for lower electronic states. Each crystal's potential comes from a bulk run of its own. The plane waves fade out smoothly around 450 eV in r²SCAN, 300 eV in PBEsol and 570 eV in LAK. The conductance per area, G, is averaged over the electrons' energies at 300 K, with the atoms at rest, and is summed over 352 inequivalent k-points in r²SCAN, which the program refined. With G₁ and G₂ the perfect crystals' ballistic conductances, the specific resistance is 1/G − (1/G₁ + 1/G₂)/2, a formula that takes the arriving electrons' directions to be randomised. 1 fΩ m² is 10⁻¹⁵ Ω m². Those sizes and methods are of the cell with 1.13 guests per nm². The clean boundary has the same cutoffs, in its own repeat.", "structure_found_by": "The clean boundary is flat, ordered and at 0 K. 8,089 trials on interatomic potentials, ranked by the learned potential PET-MAD, proposed its forms. r²SCAN relaxed the best in a periodic bicrystal, whose boundaries are about 13 Å apart, and this is the lowest that ended soundly, or the simplest that ties with it. It was then set between two perfect crystals at r²SCAN's lattice, which were held at the offset of that bicrystal's grains, and r²SCAN relaxed the 19 Å between them again, in a slab with about 7 Å or more of each. At 1.13 guests per nm², a learned potential proposed the guest's sites, r²SCAN relaxed 7 of them, and the lowest sound one was taken. Every cell was relaxed as a bicrystal with guests at one of its two boundaries, whose grains could part and slide, and then between perfect crystals as the clean one was. The guests are an ordered array, and not a random one. The dilute guest had no moment over 0.1 μB, so no cell has spin.", "tests": "On 15 ordered grain boundaries in 11 conductors, 25 Å of each crystal in the slab changed the resistance by at most 0.5%. Relaxing a region about 10 Å thicker around each of those boundaries changed its resistance by at most 2%. As a second code, SIESTA with TBtrans repeated 200 of our smaller ordered boundaries in PBEsol, on the same structures and by the same formula. Of those, 95 had a guest, and 183 were drawn at random. It gave no result on 2 more. Our DFT code's whole resistance differed from SIESTA's by a median 1.3%, and by at most 20%. In seven null tests, in which the guest was the host's own atom in a shaken supercell, the resistance came within 1.5% of the clean boundary's, and our margin for a real change is twice that. Without the refined run, what the guests add in the main method moved by a median 0.2% of the clean boundary's resistance, and by at most 3%, in 51 cells of 19 cases. A null test at copper's coherent twin was then 3.6% off, so without that run the margin is 7% at a boundary that reflects under a tenth.", "lab_check": "We found no usable measurement of what a known amount of an impurity adds to a boundary's resistance. On elemental metals' clean boundaries this method missed its lab check, as in earlier studies, since real polycrystals resisted up to several times as much.", "the_dilute_site": {"about": "In r²SCAN, PBEsol and RPBE, on r²SCAN's structures, scaled to each method's lattice, at a fixed length and at 0 K. A negative energy favours the boundary over the guest's lowest site in the bulk. In 20 tests, twice the area moved such an energy by about 0.04 eV on average (3 to 6% of the mean size), and by 0.2 eV at most. The lab check above isn't of these energies.", "sort": "in place of Mo", "distance_from_the_boundary's_plane_A": 1.17, "segregation_energy_eV": {"r²SCAN": -0.64, "PBEsol": -0.52, "RPBE": -0.59}}, "by_coverage": [{"guests_per_nm2": 1.13, "guests'_spacing_along_their_rows_and_between_those_A": [7.0, 12.6], "doubts": ["Some of these results are doubtful; see the notes after them."], "results": {"r²SCAN": {"specific_resistance_fOhm_m2": 0.996, "conductance_per_fOhm_m2": 0.5492, "perfect_crystal's_ballistic_conductance_per_fOhm_m2": 1.21, "percent_of_channels_reflected": 54.7, "program's_estimate_of_the_k_sum's_error_in_the_conductance_percent": 0.8}, "PBEsol": {"specific_resistance_fOhm_m2": 0.952, "conductance_per_fOhm_m2": 0.5712, "perfect_crystal's_ballistic_conductance_per_fOhm_m2": 1.25, "percent_of_channels_reflected": 54.4, "program's_estimate_of_the_k_sum's_error_in_the_conductance_percent": 0.8}, "LAK": {"specific_resistance_fOhm_m2": 1.05, "conductance_per_fOhm_m2": 0.523, "perfect_crystal's_ballistic_conductance_per_fOhm_m2": 1.17, "percent_of_channels_reflected": 55.2, "program's_estimate_of_the_k_sum's_error_in_the_conductance_percent": 0.9}}, "clean_boundary's_specific_resistance_fOhm_m2": {"r²SCAN": 0.946, "PBEsol": 0.907, "LAK": 0.991}, "added_resistance_fOhm_m2": {"r²SCAN": 0.05, "PBEsol": 0.045, "LAK": 0.063}, "added_as_percent_of_the_clean": {"r²SCAN": 5, "PBEsol": 5, "LAK": 6}, "agreement": "All 3 methods with a value have it raise the resistance, by 5% to 6%.", "in_r²SCAN": {"guest's_neighbours_within_1.25_times_its_shortest_bonds_A": {"Mo": [2.87, 2.87, 2.9, 2.9, 3.05, 3.05, 3.07, 3.08, 3.11, 3.11, 3.16, 3.2, 3.2, 3.45, 3.47]}, "widening_over_the_clean_boundary_A": 0.02, "grains'_slide_from_the_start_A": 0.03, "largest_change_in_a_distance_under_3.5_A_from_the_start_A": 0.06, "guest's_Bader_charge_e": 1.57}, "notes_on_the_results": {"doubts": ["In r²SCAN and PBEsol and LAK this cell or the clean one lacks the second, refined self-consistent run, so their difference is less sure."]}}], "the_boundary": {"about": "In r²SCAN, for the clean boundary in the periodic bicrystal. A bond joins atoms within 3.8 Å. An atom is disturbed if its neighbours lie, as a root mean square, over a tenth of the shortest bond from their places in either grain.", "lattice_constants_A": [3.151, 3.151, 3.151], "energy_J_m2": 2.16, "excess_volume_A3_per_A2": 0.24, "repeat's_area_A2": 88.8, "the_boundary's_plane_is": "no mirror or glide plane", "disturbed_atoms_per_nm2": 34.9, "net_bonds_missing_per_nm2": 2.3, "shortest_distances_A": {"bicrystal": {"Mo–Mo": 2.51}, "bulk": {"Mo–Mo": 2.73}}}, "structure_at_1.13_guests_per_nm2": {"guest's_place_among_the_atoms_between_counted_from_0": 47, "repeat_in_the_plane_A": [[12.6031, 0.0, 0.0], [0.0, 7.0453, 0.0]], "lower_crystal": {"fills_the_heights_below_A": 3.377, "vectors_A": [[3.1508, 0.0, 0.0], [0.0, 7.0453, 0.0], [-1.5754, 2.1136, 0.7045]], "atoms_A": [["Mo", 2.381, 0.003, 6.548]]}, "atoms_between_A": [["Mo", 8.681, 5.64, 3.731], ["Mo", 11.832, 5.64, 3.724], ["Mo", 2.383, 5.64, 3.724], ["Mo", 5.535, 5.64, 3.73], ["Mo", 7.108, 0.709, 4.44], ["Mo", 10.255, 0.711, 4.44], ["Mo", 0.806, 0.708, 4.429], ["Mo", 3.961, 0.711, 4.44], ["Mo", 5.538, 2.819, 5.148], ["Mo", 8.678, 2.819, 5.148], ["Mo", 11.83, 2.818, 5.129], ["Mo", 2.386, 2.818, 5.129], ["Mo", 3.964, 4.935, 5.84], ["Mo", 7.108, 4.941, 5.855], ["Mo", 10.252, 4.935, 5.84], ["Mo", 0.806, 4.942, 5.834], ["Mo", 11.827, 0.003, 6.539], ["Mo", 2.389, 0.003, 6.539], ["Mo", 8.678, 0.002, 6.563], ["Mo", 5.538, 0.002, 6.563], ["Mo", 0.806, 2.111, 7.239], ["Mo", 10.252, 2.114, 7.267], ["Mo", 3.964, 2.114, 7.267], ["Mo", 7.108, 2.122, 7.268], ["Mo", 11.83, 4.215, 7.918], ["Mo", 2.386, 4.215, 7.917], ["Mo", 8.678, 4.218, 7.952], ["Mo", 5.538, 4.218, 7.951], ["Mo", 0.806, 6.365, 8.643], ["Mo", 10.253, 6.359, 8.657], ["Mo", 3.962, 6.359, 8.656], ["Mo", 7.108, 6.369, 8.705], ["Mo", 11.839, 1.39, 9.371], ["Mo", 2.377, 1.39, 9.371], ["Mo", 8.698, 1.396, 9.41], ["Mo", 5.518, 1.396, 9.41], ["Mo", 0.807, 3.522, 10.012], ["Mo", 10.285, 3.522, 10.035], ["Mo", 3.931, 3.522, 10.035], ["Mo", 7.108, 3.518, 10.069], ["Mo", 11.851, 5.661, 10.634], ["Mo", 2.365, 5.661, 10.634], ["Mo", 8.788, 5.611, 10.733], ["Mo", 5.429, 5.611, 10.732], ["Mo", 0.806, 0.711, 11.611], ["Mo", 10.202, 0.67, 11.642], ["Mo", 4.014, 0.671, 11.641], ["Mg", 7.108, 0.612, 11.922], ["Mo", 11.859, 2.844, 12.061], ["Mo", 2.357, 2.843, 12.061], ["Mo", 8.736, 2.97, 12.096], ["Mo", 5.48, 2.969, 12.095], ["Mo", 0.809, 5.269, 12.804], ["Mo", 10.907, 5.329, 13.053], ["Mo", 3.314, 5.328, 13.051], ["Mo", 8.429, 5.275, 13.303], ["Mo", 5.792, 5.274, 13.301], ["Mo", 0.807, 2.902, 14.127], ["Mo", 10.233, 2.878, 14.159], ["Mo", 3.984, 2.878, 14.158], ["Mo", 7.108, 2.841, 14.159], ["Mo", 11.878, 0.628, 14.533], ["Mo", 2.34, 0.628, 14.533], ["Mo", 8.745, 0.713, 14.67], ["Mo", 5.472, 0.713, 14.669], ["Mo", 0.807, 5.635, 15.381], ["Mo", 10.232, 5.666, 15.533], ["Mo", 3.985, 5.666, 15.532], ["Mo", 7.109, 5.714, 15.575], ["Mo", 11.826, 3.533, 16.157], ["Mo", 2.391, 3.533, 16.157], ["Mo", 8.665, 3.551, 16.191], ["Mo", 5.552, 3.551, 16.191], ["Mo", 0.807, 1.394, 16.792], ["Mo", 10.259, 1.411, 16.834], ["Mo", 3.958, 1.411, 16.833], ["Mo", 7.108, 1.428, 16.869], ["Mo", 11.843, 6.371, 17.539], ["Mo", 2.374, 6.371, 17.538], ["Mo", 8.686, 6.373, 17.573], ["Mo", 5.531, 6.372, 17.573], ["Mo", 0.807, 4.234, 18.245], ["Mo", 10.264, 4.234, 18.278], ["Mo", 3.953, 4.234, 18.278], ["Mo", 7.108, 4.239, 18.303], ["Mo", 11.84, 2.133, 18.947], ["Mo", 2.377, 2.133, 18.947], ["Mo", 8.688, 2.132, 18.965], ["Mo", 5.528, 2.132, 18.965], ["Mo", 0.807, 0.02, 19.642], ["Mo", 10.268, 0.023, 19.663], ["Mo", 3.948, 0.022, 19.663], ["Mo", 7.108, 0.023, 19.681], ["Mo", 11.839, 4.954, 20.369], ["Mo", 8.688, 4.955, 20.382], ["Mo", 5.528, 4.955, 20.381], ["Mo", 2.378, 4.954, 20.369], ["Mo", 0.807, 2.835, 21.064], ["Mo", 10.265, 2.835, 21.077], ["Mo", 7.108, 2.837, 21.087], ["Mo", 3.952, 2.835, 21.077], ["Mo", 2.378, 0.726, 21.777], ["Mo", 11.838, 0.726, 21.777], ["Mo", 8.686, 0.727, 21.786], ["Mo", 5.53, 0.727, 21.786], ["Mo", 3.955, 5.657, 22.487], ["Mo", 0.807, 5.657, 22.481], ["Mo", 10.261, 5.657, 22.487], ["Mo", 7.108, 5.656, 22.493]], "upper_crystal": {"fills_the_heights_above_A": 22.839, "vectors_A": [[-3.1508, 0.0, 0.0], [0.0, -7.0453, 0.0], [1.5754, -2.1136, 0.7045]], "atoms_A": [["Mo", 10.259, 7.065, 19.669]]}}, "run_times": ["r²SCAN relaxation between two leads, in our DFT code (189 atoms): 23 s on one H200.", "r²SCAN relaxation of a bicrystal and its third vector, in our DFT code (146 atoms): 18 s on one H100.", "r²SCAN relaxation of a bicrystal and its third vector, in our DFT code (146 atoms): 109 s on 32 vCPUs (Intel Xeon).", "r²SCAN relaxation between two leads, in our DFT code (189 atoms): 26 s on one H100.", "r²SCAN transmission in our DFT code (277 atoms): 509 s on one H100.", "PBEsol transmission in our DFT code, 2 runs (277 atoms): 560 to 661 s each on one H100.", "LAK transmission in our DFT code, 2 runs (277 atoms): 620 to 843 s each on one H100.", "r²SCAN transmission in our DFT code (277 atoms): 12,319 s on 32 vCPUs (Intel Xeon).", "transmission in our DFT code, with no result as it passed its time limit: 36,004 s on 32 vCPUs (Intel Xeon)."]}